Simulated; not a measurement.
{"formula": "HgRh2S4", "space_group": "Fd-3m", "property": "electric field gradients and quadrupole couplings", "method": {"name": "r²SCAN", "program": "dft", "known_error": "In our tests on 74 crystals, 83 quadrupole couplings of various elements lay typically 10% from the measured ones, and within 25% four times in five, though small ones can be far off."}, "notes": ["The gradients are for atoms at rest. Vzz is the tensor's principal value of largest size. A coupling is the size of eQVzz/h, for the isotope's tabulated quadrupole moment Q (Stone, IAEA, INDC(NDS)-0833, 2021).", "Spin–orbit coupling is left out, which can move the gradients at and beside Hg. In our tests it moved some heavy elements' by next to nothing, and Bi's in Bi₂Se₃ by over half."], "caution": "The crystal's structure or ground state is in some doubt; see the notes after the results.", "values": {"sites": {"Hg": {"Vzz_1e21_V_per_m2": 0.0}, "Rh": {"Vzz_1e21_V_per_m2": -3.2, "asymmetry": 0.0}, "S": {"Vzz_1e21_V_per_m2": 2.49, "asymmetry": 0.0, "Vzz_axis": "along ⟨111⟩ (towards a neighbouring Hg)", "isotope": "33S", "quadrupole_coupling_size_MHz": 4.17, "highest_NQR_line_MHz": 2.09}}}, "structure": {"origin_choice": 2, "cell": {"a": 10.212}, "sites": [["Hg", "8a", 0.125, 0.125, 0.125], ["Rh", "16d", 0.5, 0.5, 0.5], ["S", "32e", 0.2683, 0.2683, 0.2683]], "relaxed_in": "r²SCAN", "starting_structure": "a calculated one, made by putting other elements into a structure from the Materials Project or the Crystallography Open Database and relaxing it with the learned potential PET-OMat"}, "ground_state": {"method": "r²SCAN", "program": "dft", "energy_above_hull_meV_per_atom": 0, "magnetic_order": "none"}, "notes_on_the_results": {"notes": ["Among the atoms of S, Vzz lies along 4 different directions.", "By Löwdin's projections, S's p orbital along the axis of Vzz holds 1.55 electrons, and the two across it 1.51 each on average. These counts move charge from anions to cations, so they compare only between sites with like neighbours, and to about 0.03 electron. In our tests an imbalance of under 0.2 electron followed the gradient poorly.", "The remaining notes are on the crystal's structure and ground state.", "Without spin–orbit coupling, a narrow gap in r²SCAN of a compound of Sb, Te, Hg or Tl can be too wide as well as too narrow."]}, "run_times": {"this_property": ["r²SCAN single point with electric field gradients (14 atoms, 5×5×5 k-mesh): 17 s on 4 vCPUs (Intel Xeon).", "r²SCAN single point (14 atoms, 5×5×5 k-mesh): 12 s on 4 vCPUs (Intel Xeon).", "Together these used 1.9 vCPU-minutes."]}}